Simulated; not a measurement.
{"formula": "KPuVO5", "space_group": "C2/c", "property": "relaxed structure and formation energy", "method": {"name": "r²SCAN", "program": "dft", "known_error": "On compounds of Pa to Cm in our tests, with or without rVV10, it missed over 50 measured formation enthalpies by 0.07 to 0.08 eV per atom and 147 volumes by 2.2% on average."}, "notes": ["A learned potential took the relaxation's first steps, and DFT finished it. No distortion of lower symmetry was looked for, except any that an order of spins or orbitals brings, so the crystal may be unstable against one.", "The values with spin–orbit coupling rest on a further run, with no atom moved and the spins started along c. All the others leave it out. With Pa to Cm we haven't tested the coupling's effect on the formation energy against measurement, and it can differ much between functionals and between programs.", "The hull is built from a list of measured and predicted phases of these elements, in the same method. Most of those were relaxed by a learned potential and then loosely by DFT, which in a few left the potential's cell as it was.", "In our tests the cohesive energies of 22 transition metals missed by 0.4 eV per atom on average, and a compound carries its elements' errors in proportion.", "In our tests the cohesive energies of Th to Cm missed by up to 1 eV per atom.", "The density takes Pu's mass number as 244.", "A label such as O1 counts that element's sites, in the structure's order.", "The formation energy is relative to bcc K, distorted δ-Pu (not its usual form, antiferromagnetic in r²SCAN, unlike the real metal), bcc V and O₂ molecules.", "Our list of phases has no other structure of this formula, so none was compared.", "A partly filled 5f shell has several states in r²SCAN, and a calculation can end in one that is up to 0.1 eV per atom above the lowest, with another gap and another ranking of the magnetic orders.", "The moments on plutonium are the spins alone, without the orbital moment, which opposes the spin and is usually as large or larger. The real moments on plutonium, and their order, may be quite different, or they may vanish.", "Plutonium has no stable isotope, so this crystal is radioactive.", "With spin–orbit coupling a gap in r²SCAN is usually too narrow, so it needn't be nearer the real one than the gap without.", "r²SCAN can choose the wrong magnetic order, or give one to a crystal that really has none."], "caution": "Some of these results are doubtful; see the notes after them.", "values": {"formation_energy_eV_per_atom": -2.885, "energy_above_hull_meV_per_atom": 47, "cohesive_energy_eV_per_atom": 5.76, "band_gap_eV": 0.86, "gap_is_direct": true, "least_direct_gap_eV": 0.86, "density_g_per_cm3": 5.23, "volume_Å3_per_atom": 16.44, "magnetic_order": "ferromagnetic", "kind_of_order_is_decided_in_this_method": false, "net_moment_μB_per_formula_unit": 4.0, "formation_energy_with_spin_orbit_eV_per_atom": -2.902, "band_gap_with_spin_orbit_eV": 0.73, "dimensions_of_bonding": 3, "is_polar": false, "nearest_neighbours_Å": {"V–O": 1.71, "Pu–O": 2.09, "K–O": 2.61}, "neighbours": {"K": "7 O at 2.61 to 2.98 Å", "Pu": "6 O (2 at 2.09, 2 at 2.30 and 2 at 2.31 Å) [PuO₆ octahedron, uneven bonds, angles 85 to 95°]", "V": "4 O (2 at 1.71 and 2 at 1.73 Å) [VO₄ tetrahedron]", "O1": "2 Pu at 2.09 Å (142° apart) and 1 K at 2.61 Å", "O2": "1 V at 1.73 Å, 1 Pu at 2.30 Å and 2 K at 2.84 and 2.98 Å", "O3": "1 V at 1.71 Å, 1 Pu at 2.31 Å and 1 K at 2.78 Å"}, "shortest_distances_of_other_pairs_Å": {"K–V": 3.45, "Pu–V": 3.68, "K–Pu": 3.78, "Pu–Pu": 3.94}, "lowest_mixture_of_other_formulas": [{"formula": "KVO3", "space_group": "Pbcm", "share_of_atoms": 0.625, "formation_energy_eV_per_atom": -2.543, "structure_is_from": "the Materials Project"}, {"formula": "PuO2", "space_group": "Fm-3m", "share_of_atoms": 0.375, "formation_energy_eV_per_atom": -3.581, "structure_is_from": "the Materials Project"}], "energy_above_that_mixture_meV_per_atom": 47}, "structure": {"cell": {"a": 7.461, "b": 9.848, "c": 7.887, "beta": 114.78}, "sites": [["K", "4e", 0, 0.3345, 0.25], ["Pu", "4a", 0, 0, 0], ["V", "4e", 0, 0.6849, 0.25], ["O", "4e", 0, 0.0691, 0.25], ["O", "8f", 0.0889, 0.2144, 0.6234], ["O", "8f", 0.1816, 0.4196, 0.8973]], "relaxed_in": "r²SCAN", "before_relaxation": {"source": "a calculated one from the Alexandria database", "space_group": "C2/c", "cell": {"a": 7.528, "b": 9.899, "c": 7.929, "beta": 114.15}, "sites": [["K", "4e", 0, 0.3332, 0.25], ["Pu", "4a", 0, 0, 0], ["V", "4e", 0, 0.6843, 0.25], ["O", "4e", 0, 0.0654, 0.25], ["O", "8f", 0.0869, 0.213, 0.6182], ["O", "8f", 0.1845, 0.4223, 0.8942]]}}, "notes_on_the_results": {"notes": ["Another state ties with parallel spins, which are shown by convention.", "Through its 6 O, Pu shares corners with 2 Pu (Pu–O–Pu 142°) and 4 V. Through its 4 O, V shares corners with 4 Pu. That count leaves out K.", "The magnetic order is undecided, since the lowest states are too close to rank with confidence.", "The band gap is direct, at Γ. Both edges of the gap belong to the majority spin. The valence bands are as high at the zone-boundary point k = (0, 1, 0), to within 0.01 eV. r²SCAN puts the filled 5f levels of plutonium too high and the empty ones too low, so the real gap may be much wider than r²SCAN's, as it was by 1.5 to 2 eV in our tests of three dioxides. Here k is in the reciprocal axes of the conventional cell."]}, "run_times": {"relaxation_and_ground_state": ["The learned potential PET-OMat, first guess at the structure, which DFT may not use (16 atoms): 7 s on 4 vCPUs (Intel Xeon).", "r²SCAN single point, 4 runs (16 atoms, spin-polarised): from 22 s (48 k-points, light settings) to 93 s (4×4×4 k-mesh, light settings) on 4 vCPUs, summing to 4.5 min.", "r²SCAN single point, 12 runs (spin-polarised): from 14 s (32 atoms, 24 k-points, light settings) to 1.9 min (64 atoms, 16 k-points, light settings) on 16 vCPUs, summing to 9.1 min.", "r²SCAN relaxation (16 atoms, 84 k-points, spin-polarised, 6 steps): 65 s on 16 vCPUs (AMD EPYC).", "r²SCAN single point with band energies, 3 runs (16 atoms, spin-polarised): from 15 s (48 k-points, bands at 15 k-points) to 43 s (160 k-points, bands at 177 k-points) on 16 vCPUs (AMD EPYC), summing to 88 s.", "r²SCAN+SOC single point with band energies, 2 runs (16 atoms, 48 k-points): 2.3 min (bands at 15 k-points) and 6.5 min (with a search for the band edges over many further k-points) on 16 vCPUs (Intel Xeon).", "Together these used 5.8 vCPU-hours."]}}